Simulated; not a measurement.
{"formula": "KLiSO4", "space_group": "P6_3", "property": "dielectric response", "method": {"name": "r²SCAN perturbation theory, at 0 K", "program": "dft", "known_error": "In our tests against measurements, in r²SCAN, electronic permittivities of main-group and closed-shell compounds were typically 4% too high (65 crystals), and static ones under 20 were 4% off (85, mostly measured at room temperature)."}, "notes": ["The indices and the reflectance, at normal incidence, hold well below the gap and above the vibrations, and the polarisability is by Clausius and Mossotti's relation. A single permittivity is a mean over directions, and the single index and the reflectance follow from the mean electronic permittivity. The principal indices are listed lowest first, and the birefringence is their spread.", "Tensors have x along a and y in the plane of a and b, and a Born tensor is that of the atom at its site's listed position, with a row for each direction of the field. An element's sites are numbered in the structure's order.", "The listed frequencies are harmonic, at Γ and transverse, with each degenerate set given once. Stability away from Γ wasn't calculated.", "The static permittivity is for a cell that keeps its shape, so it leaves out any part from a piezoelectric strain.", "The remaining notes are on the crystal's structure and ground state.", "The gap in r²SCAN is typically 20 to 30% too narrow, by our tests."], "values": {"static_permittivity": 5.17, "electronic_permittivity": 2.19, "ionic_permittivity": 2.98, "refractive_index": 1.48, "principal_refractive_indices": [1.478, 1.478, 1.48], "birefringence": 0.001, "reflectance_below_the_gap": 0.037, "electronic_polarisability_Å3_per_formula_unit": 6.66, "static_permittivity_tensor": [[5.13, 0, 0], [0, 5.13, 0], [0, 0, 5.25]], "electronic_permittivity_tensor": [[2.18, 0, 0], [0, 2.18, 0], [0, 0, 2.19]], "born_charges_e": [{"site": "K", "mean": 1.19, "tensor": [[1.16, 0.04, 0], [-0.04, 1.16, 0], [0, 0, 1.25]]}, {"site": "Li", "mean": 1.1, "tensor": [[1.1, -0.12, 0], [0.12, 1.1, 0], [0, 0, 1.12]]}, {"site": "S", "mean": 3.37, "tensor": [[3.4, 0, 0], [0, 3.4, 0], [0, 0, 3.33]]}, {"site": "O1", "mean": -1.44, "tensor": [[-0.99, 0.01, 0], [-0.01, -0.99, 0], [0, 0, -2.36]]}, {"site": "O2", "mean": -1.41, "tensor": [[-1.36, -0.46, -0.23], [-0.51, -1.75, -0.34], [-0.27, -0.34, -1.11]]}], "infrared_active_frequencies_cm-1": [61, 128, 131, 216, 402, 415, 473, 617, 627, 1008, 1115, 1116], "permittivity_that_each_adds": [0.02, 1.26, 0.6, 0.01, 0.29, 0.28, 0.14, 0.01, 0.06, 0.0, 0.21, 0.11], "other_optical_frequencies_cm-1": [60, 105, 129, 145, 169, 224, 409, 422, 471, 628, 629, 1009, 1116, 1199], "highest_polar_longitudinal_frequency_cm-1": 1202}, "measured": ["The measured refractive index is 1.469, for light polarised along c, by immersion in index liquids, on a powder (Swanson et al., NBS Monograph 25, Section 3, 1964).", "The measured refractive index is 1.471, for light polarised in the basal plane, by immersion in index liquids, on a powder (Swanson et al., NBS Monograph 25, Section 3, 1964).", "An index that is measured with visible or near-infrared light lies above its long-wavelength limit, and the more so the nearer the light is to the gap.", "Measured: refractive index 1.4717 (hexagonal, at 589 nm, along c).", "Measured: refractive index 1.4717 (at 589 nm, along c, 298 K).", "Measured: size of the birefringence 0.0006 (II, at 546.1 nm)."], "structure": {"cell": {"a": 5.11, "c": 8.71}, "sites": [["K", "2a", 0, 0, 0], ["Li", "2b", "1/3", "2/3", 0.1871], ["S", "2b", "1/3", "2/3", 0.7983], ["O", "2b", "1/3", "2/3", 0.9683], ["O", "6c", 0.0574, 0.3946, 0.7432]], "relaxed_in": "r²SCAN", "starting_structure": "a measured one from the Crystallography Open Database"}, "ground_state": {"method": "r²SCAN", "program": "dft", "energy_above_hull_meV_per_atom": 0, "magnetic_order": "none"}, "notes_on_the_results": {"notes": ["Of the 2.98 that the ions add to the mean permittivity, 1.26 comes from the vibration at 128 cm⁻¹ (kinetic energy 72% K and 19% O), 0.60 from that at 131 cm⁻¹ (72% K and 18% O) and 0.29 from that at 402 cm⁻¹ (87% Li and 13% O). The polar vibrations' mean frequency, weighted by what each adds and taken over inverse squares, is 160 cm⁻¹.", "The lowest optical vibration's kinetic energy is 78% O and 17% S, and the highest one's 57% O and 43% S."]}, "run_times": {"this_property": ["r²SCAN DFPT Γ-point phonons, permittivity and Born charges with their ground state (14 atoms, 75 k-points, further k-points of its own for the field's response): 23 s on 16 vCPUs (AMD EPYC)."]}}